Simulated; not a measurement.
{"formula": "DyNiSb", "space_group": "F-43m", "property": "electronic permittivity and Born charges", "method": {"name": "HSE06 perturbation theory, with the ions held, on the structure from r²SCAN", "program": "our DFT code", "known_error": "In our tests of HSE06 on 19 crystals without moments, the electronic permittivity was typically 2% from the measured one, and at worst 35% too low, but no tested crystal had 4f in the core."}, "notes": ["The indices and the reflectance, at normal incidence, hold well below the gap and above the vibrations, and the polarisability is by Clausius and Mossotti's relation.", "The structure's stability wasn't tested in HSE06.", "The values leave out spin–orbit coupling.", "The remaining notes are on the crystal's structure and ground state.", "Dy is calculated as trivalent, with its 4f electrons held in the core, so their moment and levels are left out. Its PAW file is pslibrary's, regenerated with an added f projector that was set by agreement with VASP.", "The ground state's values with spin–orbit coupling are our DFT code's without it, plus the changes that VASP finds in r²SCAN, since our DFT code can't add it with our PAW files that hold 4f electrons in the core."], "caution": "Some of these results are doubtful; see the notes after them.", "structure": {"cell": {"a": 6.309}, "sites": [["Dy", "4a", 0, 0, 0], ["Ni", "4c", 0.25, 0.25, 0.25], ["Sb", "4b", 0.5, 0.5, 0.5]], "relaxed_in": "r²SCAN", "starting_structure": "a measured one from the Crystallography Open Database"}, "values": {"electronic_permittivity": 15.2, "refractive_index": 3.9, "principal_refractive_indices": [3.897, 3.897, 3.897], "birefringence": 0.0, "reflectance_below_the_gap": 0.35, "electronic_polarisability_Å3_per_formula_unit": 12.4, "electronic_permittivity_tensor": [[15.2, 0, 0], [0, 15.2, 0], [0, 0, 15.2]], "born_charges_e": [{"site": "Dy", "mean": 2.31}, {"site": "Ni", "mean": -2.01}, {"site": "Sb", "mean": -0.3}]}, "ground_state": {"method": "r²SCAN", "program": "our DFT code", "energy_above_hull_meV_per_atom": 0, "magnetic_order_without_4f_moments": "none"}, "notes_on_the_results": {"notes": ["Where the gap without exact exchange is narrow or closed, as it is here, HSE06's electronic permittivity can be far off.", "The remaining notes are on the crystal's structure and ground state.", "Learned potentials relaxed some other structures of this formula and put them higher, and DFT didn't calculate them, so one may still be lower.", "Without spin–orbit coupling, a narrow gap in r²SCAN of a compound of Sb, Te, Hg or Tl can be too wide as well as too narrow."]}, "run_times": {"this_property": ["Our DFT code, HSE06 single point (3 atoms, 5×5×5 k-mesh): 16 s on 16 vCPUs (AMD EPYC).", "Our DFT code, HSE06 DFPT permittivity and Born charges with their ground state (3 atoms, 5×5×5 k-mesh, 8×8×8 non-uniform k-mesh for the field's response in a reduced basis, 3×3×3 k-mesh for the exact exchange in that response): 2.2 min on 16 vCPUs (AMD EPYC).", "Together these used 40 vCPU-minutes."]}}